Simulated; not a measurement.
{"series": "Permittivity and gap: perovskite ATiO₃ with 1 Bi for A and 1 Sc for Ti in 8 formula units, with its cations in a quasi-random order, stress-free", "what_changes": "A", "about": "These values are gathered from the members' own records, and the series may have further members that aren't given here. A pair of members is compared in the methods that have both. The methods disagree on it if two put it in opposite orders, each by more than any stated margin, and it's otherwise too close to tell if one is within that margin. Signs are counted likewise. A percentage is null where the mean size is within the margin. Agreement between methods doesn't show that they're right.", "quantities": [{"quantity": "1000 over the mean static permittivity", "methods_and_checks": [{"for": ["Ba"], "about": "DFT in VASP at 0 K, in small ordered cells, from structures that the learned potential PET-MAD proposed. Each functional has its own relaxations. A ferroelectric cell's permittivity is that of one frozen domain. So a dopant or strain that makes it more polar can lower it here, and yet raise it at room temperature, by bringing the Curie point nearer. No such permittivity has a check against measurements. Of the checks against measurements that bear on such cells, r²SCAN+rVV10 passed 2 and missed 3, as the members' records say. It missed the check of changes with doping and alloying. A doped cell is one arrangement in one shape of cell, either of which can decide the sign of a change."}, {"for": ["Ca"], "about": "DFT in VASP at 0 K, in small ordered cells, from structures that the learned potential PET-MAD proposed. Each functional has its own relaxations. A ferroelectric cell's permittivity is that of one frozen domain. So a dopant or strain that makes it more polar can lower it here, and yet raise it at room temperature, by bringing the Curie point nearer. No such permittivity has a check against measurements. Of the checks against measurements that bear on such cells, r²SCAN+rVV10 passed 2 and missed 3, as the members' records say. It missed the check of changes with doping and alloying. A doped cell is one arrangement in one shape of cell, either of which can decide the sign of a change. Undoped CaTiO₃'s permittivity in r²SCAN+rVV10 is about 290 to 590 along its axes, against a measured 170 at room temperature (quoted by Železný and others)."}, {"for": ["Sr"], "about": "DFT in VASP at 0 K, in small ordered cells, from structures that the learned potential PET-MAD proposed. Each functional has its own relaxations. A ferroelectric cell's permittivity is that of one frozen domain. So a dopant or strain that makes it more polar can lower it here, and yet raise it at room temperature, by bringing the Curie point nearer. No such permittivity has a check against measurements. Of the checks against measurements that bear on such cells, r²SCAN+rVV10 passed 2 and missed 3, as the members' records say. It missed the check of changes with doping and alloying. A doped cell is one arrangement in one shape of cell, either of which can decide the sign of a change. Undoped SrTiO₃ is slightly ferroelectric here in r²SCAN+rVV10 and PBEsol, but not in the LDA, so a change that undoes this can raise its permittivity. The real crystal isn't polar even when cold, because of its ions' quantum motion, which is left out here."}], "members": [{"member": "Ba", "note": "By formal charges, its ions' shifts give a polarisation in µC/cm² of 29 in r²SCAN+rVV10, 29 in PBEsol and 26 in the LDA. Its own record lists a doubt.", "r²SCAN+rVV10": 23.7, "PBEsol": 19.7, "LDA": 15.5}, {"member": "Ca", "note": "By formal charges, its ions' shifts give a polarisation in µC/cm² of 13 in r²SCAN+rVV10, 12.9 in PBEsol and 6.4 in the LDA. Its own record lists a doubt.", "r²SCAN+rVV10": 8.6, "PBEsol": 8.2, "LDA": 6.2}, {"member": "Sr", "note": "By formal charges, its ions' shifts give a polarisation in µC/cm² of 25.2 in r²SCAN+rVV10, 26.5 in PBEsol and 23.4 in the LDA. Its own record lists a doubt.", "r²SCAN+rVV10": 14.2, "PBEsol": 15.3, "LDA": 14.2}], "agreement": {"margin": 0.4, "all methods": {"on_each_member's_sign": {"agree": 3, "disagree": 0}, "on_each_pair's_order": {"agree": 3, "disagree": 0}}, "PBEsol against r²SCAN+rVV10": {"on_each_member's_sign": {"agree": 3, "disagree": 0}, "on_each_pair's_order": {"agree": 3, "disagree": 0}, "mean_difference": -1.1, "mean_absolute_difference_as_percent_of_the_mean_size": 11.8, "mean_absolute_difference_in_changes_between_members_as_percent_of_their_mean_size": 33.8}, "LDA against r²SCAN+rVV10": {"on_each_member's_sign": {"agree": 3, "disagree": 0}, "on_each_pair's_order": {"agree": 3, "disagree": 0}, "mean_difference": -3.53, "mean_absolute_difference_as_percent_of_the_mean_size": 22.8, "mean_absolute_difference_in_changes_between_members_as_percent_of_their_mean_size": 54.3}}}, {"quantity": "the permittivity between fields of ±1 MV/cm along the most polarisable axis", "methods_and_checks": ["DFT in VASP at 0 K, in small ordered cells, from structures that the learned potential PET-MAD proposed. Each functional has its own relaxations. Of the checks against measurements that bear on such cells, r²SCAN+rVV10 passed none and missed 1, as the members' records say. A doped cell is one arrangement in one shape of cell, either of which can decide the sign of a change."], "members": [{"member": "Ba", "note": "Its own record lists a doubt.", "r²SCAN+rVV10": 42.9, "PBEsol": 52.4, "LDA": 72.1}, {"member": "Ca", "note": "The field switches it in every functional. Its own record lists a doubt.", "r²SCAN+rVV10": 161.0, "PBEsol": 168.0, "LDA": 139.0}, {"member": "Sr", "note": "Its own record lists a doubt.", "r²SCAN+rVV10": 79.7, "PBEsol": 71.3, "LDA": 78.1}], "agreement": {"margin": 4.2, "all methods": {"on_each_member's_sign": {"agree": 3, "disagree": 0}, "on_each_pair's_order": {"agree": 3, "disagree": 0}}, "PBEsol against r²SCAN+rVV10": {"on_each_member's_sign": {"agree": 3, "disagree": 0}, "on_each_pair's_order": {"agree": 3, "disagree": 0}, "mean_difference": 2.7, "mean_absolute_difference_as_percent_of_the_mean_size": 8.8, "mean_absolute_difference_in_changes_between_members_as_percent_of_their_mean_size": 15.2}, "LDA against r²SCAN+rVV10": {"on_each_member's_sign": {"agree": 3, "disagree": 0}, "on_each_pair's_order": {"agree": 3, "disagree": 0}, "mean_difference": 1.87, "mean_absolute_difference_as_percent_of_the_mean_size": 18.6, "mean_absolute_difference_in_changes_between_members_as_percent_of_their_mean_size": 43.4}}}, {"quantity": "the gap, in eV", "methods_and_checks": ["DFT in VASP at 0 K, in small ordered cells, from structures that the learned potential PET-MAD proposed. Each functional has its own relaxations, but for the hybrids and any G₀W₀, which are on the r²SCAN+rVV10 structures. Of the checks against measurements that bear on such cells, HSE06 passed 1 and missed none, as the members' records say. A doped cell is one arrangement in one shape of cell, either of which can decide the sign of a change."], "members": [{"member": "Ba", "note": "Its own record lists a doubt.", "r²SCAN+rVV10": 3.0, "PBEsol": 2.57, "LDA": 2.43, "HSE06": 4.13, "dielectric-dependent hybrid": 4.17}, {"member": "Ca", "note": "Its own record lists a doubt.", "r²SCAN+rVV10": 2.47, "PBEsol": 2.12, "LDA": 1.99, "HSE06": 3.46, "dielectric-dependent hybrid": 3.49}, {"member": "Sr", "note": "Its own record lists a doubt.", "r²SCAN+rVV10": 2.8, "PBEsol": 2.44, "LDA": 2.34, "HSE06": 3.93, "dielectric-dependent hybrid": 3.96}], "agreement": {"margin": 0.02, "all methods": {"on_each_member's_sign": {"agree": 3, "disagree": 0}, "on_each_pair's_order": {"agree": 3, "disagree": 0}}, "PBEsol against r²SCAN+rVV10": {"on_each_member's_sign": {"agree": 3, "disagree": 0}, "on_each_pair's_order": {"agree": 3, "disagree": 0}, "mean_difference": -0.38, "mean_absolute_difference_as_percent_of_the_mean_size": 13.8, "mean_absolute_difference_in_changes_between_members_as_percent_of_their_mean_size": 15.1}, "LDA against r²SCAN+rVV10": {"on_each_member's_sign": {"agree": 3, "disagree": 0}, "on_each_pair's_order": {"agree": 3, "disagree": 0}, "mean_difference": -0.503, "mean_absolute_difference_as_percent_of_the_mean_size": 18.3, "mean_absolute_difference_in_changes_between_members_as_percent_of_their_mean_size": 20.8}, "HSE06 against r²SCAN+rVV10": {"on_each_member's_sign": {"agree": 3, "disagree": 0}, "on_each_pair's_order": {"agree": 3, "disagree": 0}, "mean_difference": 1.08, "mean_absolute_difference_as_percent_of_the_mean_size": 39.3, "mean_absolute_difference_in_changes_between_members_as_percent_of_their_mean_size": 26.4}, "dielectric-dependent hybrid against r²SCAN+rVV10": {"on_each_member's_sign": {"agree": 3, "disagree": 0}, "on_each_pair's_order": {"agree": 3, "disagree": 0}, "mean_difference": 1.12, "mean_absolute_difference_as_percent_of_the_mean_size": 40.5, "mean_absolute_difference_in_changes_between_members_as_percent_of_their_mean_size": 28.3}}}]}